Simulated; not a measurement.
{"formula": "FeRh4Zn2Ge", "space_group": "P4/mmm", "property": "optical response and colour of a metal", "method": {"name": "r²SCAN", "program": "dft", "known_error": "In our tests on 21 metals, its reflectance near 633 nm missed the measured one by 4 percentage points in the median, but by 19 to 28 in copper, TiN and AuAl₂, and in an earlier test by 38 in VN."}, "notes": ["The spectrum is that of independent particles, without local fields or spin–orbit coupling. The free electrons' damping isn't calculated, but taken as 0.1 eV. The transitions between bands are smeared by 0.1 eV, and their lifetimes, which would smooth peaks and dips, are left out.", "A reflectance is a flat surface's at normal incidence, and the colour is that of its mirror reflection in daylight. They and ε are means over polarisations. The film is free-standing and has that mean ε, and the sunlight is AM1.5G. The sphere is far smaller than the wavelength, and a value for a range is a mean over photon energy.", "These are the figures of the magnetic order that is given, and can change much with that order. The plasma energy and colour can be far off if the moments are false.", "The lowest plasmon is taken as the first energy at which ε₁ rises through zero with an ε₂ under 2, or under 5 if that zero is sharp. The strongest peak of energy loss can lie far higher. Over 8 eV ε₁ often grazes zero, so the plasmon can be many eV wide, and another zero could have counted. Its energy hasn't been tested against measurement.", "The remaining notes are on the crystal's structure and ground state.", "r²SCAN puts the magnetic metals Cr, Fe and Co too low in energy beside many of their compounds, so one that has been made can seem unstable, most of all where that element is among its competing phases.", "r²SCAN can give a metal moments that are too large, or that the real one lacks, and can choose the wrong order."], "values": {"unscreened_plasma_energy_of_free_electrons_eV": 4.18, "least_unscreened_plasma_energy_over_polarisations_eV": 3.96, "polarisation_of_plasmon_and_onset": "none, as they are those of the mean ε", "lowest_plasmon_eV": 19.26, "interband_onset_eV": null, "reflectance_percent": {"450 nm": 56, "550 nm": 53, "633 nm": 54, "650 nm": 54}, "permittivity_at_633_nm": {"ε1": 6.3, "ε2": 25}, "interband_ε2": {"0.5 eV": 31, "0.75 eV": 25, "1 eV": 24, "1.25 eV": 24, "1.5 eV": 24, "2 eV": 24, "3 eV": 17, "5 eV": 7.1}, "colour_CIELAB": {"L*": 78, "a*": 1, "b*": -3, "C*": 3}, "sunlight_absorbed_by_an_opaque_piece_percent": 45, "daylight_through_a_10_nm_film_percent": 19, "width_of_hyperbolic_range_eV": 0.0, "absorption_of_a_small_sphere_in_water_um2_per_um3": {"400 to 700 nm": 11, "700 to 1350 nm": 4.7}, "mean_interband_ε2_from_800_to_2500_nm": 25}, "structure": {"cell": {"a": 4.222, "c": 5.976}, "sites": [["Fe", "1a", 0, 0, 0], ["Rh", "4i", 0, 0.5, 0.2545], ["Zn", "1b", 0, 0, 0.5], ["Zn", "1c", 0.5, 0.5, 0], ["Ge", "1d", 0.5, 0.5, 0.5]], "relaxed_in": "r²SCAN", "starting_structure": "a calculated one from the Open Quantum Materials Database"}, "ground_state": {"method": "r²SCAN", "program": "dft", "energy_above_hull_meV_per_atom": 2, "magnetic_order": "ferromagnetic"}, "notes_on_the_results": {"notes": ["The free electrons' plasma energy is 4.18 eV (4.3 across c and 4.0 along c). The mean ε₁ first rises through zero at 0.83 eV, but with an ε₂ of 26 that is too damped to count as a plasmon. The lowest zero that is sharp, or has little loss, is the plasmon at 19.26 eV.", "Up to 8 eV, the mean ε₂ of the transitions between bands has a local peak of 33 at 0.6 eV. It is already over 1 at 0.3 eV, the lowest energy that is looked at, so no onset is given. A clear window, in which it stays under 1 just above the plasmon, is looked for only where the plasmon lies under 5 eV.", "At 633 nm, depending on the polarisation, it reflects 55% across c and 51% along c, a contrast of 4 points.", "The absorption of a small sphere of it in water has no strong, clear peak between 0.5 and 5 eV, but rises to 58 μm² per μm³ by 5 eV. The sphere's plasmon needs ε₁ near −3.5 and a small ε₂.", "From 5.10 eV to 5.34 eV, ε₁ is negative for one polarisation and positive for another, and that is the widest of several such stretches. But to count as hyperbolic it has to be larger in size than ε₂ in both, and no such range is 0.05 eV wide. Within that stretch it comes nearest at 5.20 eV, where ε is −0.15 + 7.0i across c and 0.58 + 6.9i along c."]}, "run_times": {"this_property": ["r²SCAN single point with independent-particle optics (8 atoms, 1,152 k-points, 288-point k-mesh for the optics, 125 bands, k·p interpolation between the k-points, spin-polarised): 51 s on 16 vCPUs (AMD EPYC)."]}}